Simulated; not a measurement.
{"formula": "HfZrS6", "space_group": "Pm", "property": "dielectric response", "method": {"name": "r²SCAN perturbation theory for the field, and r²SCAN+rVV10 finite displacements for the vibrations, at 0 K", "program": "dft", "known_error": "In our tests against measurements, in r²SCAN, electronic permittivities over 5, in transition metals' compounds, were typically 16% too high (12 crystals), and static ones under 20 in those compounds were 13% off (10, mostly measured at room temperature)."}, "notes": ["In our tests on crystals that have gaps under 1.5 eV and no Pb or Bi, the electronic permittivity was up to 40% off.", "The indices and the reflectance, at normal incidence, hold well below the gap and above the vibrations, and the polarisability is by Clausius and Mossotti's relation. A single permittivity is a mean over directions, and the single index and the reflectance follow from the mean electronic permittivity. The principal indices are listed lowest first, and the birefringence is their spread.", "Tensors have x along a and y in the plane of a and b, and a Born tensor is that of the atom at its site's listed position, with a row for each direction of the field. An element's sites are numbered in the structure's order.", "The listed frequencies are harmonic, at Γ and transverse, with each degenerate set given once. Stability away from Γ wasn't calculated.", "The static permittivity is for a cell that keeps its shape, so it leaves out any part from a piezoelectric strain.", "The values leave out spin–orbit coupling.", "The remaining notes are on the crystal's structure and ground state.", "The gap in r²SCAN+rVV10 is typically 20 to 30% too narrow, by our tests."], "caution": "Some of these results are doubtful; see the notes after them.", "values": {"static_permittivity": 10.1, "electronic_permittivity": 6.89, "ionic_permittivity": 3.19, "refractive_index": 2.62, "principal_refractive_indices": [2.304, 2.698, 2.841], "birefringence": 0.536, "reflectance_below_the_gap": 0.201, "electronic_polarisability_Å3_per_formula_unit": 26.2, "static_permittivity_tensor": [[9.37, 0, 0.03], [0, 15.0, 0], [0.03, 0, 5.89]], "electronic_permittivity_tensor": [[7.28, 0, 0.01], [0, 8.07, 0], [0.01, 0, 5.31]], "born_charges_e": [{"site": "Hf", "mean": 3.63, "tensor": [[2.98, 0, 0.02], [0, 5.66, 0], [0.03, 0, 2.25]]}, {"site": "Zr", "mean": 3.49, "tensor": [[2.74, 0, 0.02], [0, 5.62, 0], [0.03, 0, 2.11]]}, {"site": "S1", "mean": -0.82, "tensor": [[-0.37, 0, -0.06], [0, -1.61, 0], [-0.59, 0, -0.5]]}, {"site": "S2", "mean": -1.93, "tensor": [[-2.26, 0, -0.02], [0, -2.42, 0], [-0.01, 0, -1.13]]}, {"site": "S3", "mean": -0.77, "tensor": [[-0.2, 0, 0.05], [0, -1.63, 0], [0.57, 0, -0.49]]}, {"site": "S4", "mean": -0.88, "tensor": [[-0.43, 0, -0.05], [0, -1.64, 0], [-0.56, 0, -0.57]]}, {"site": "S5", "mean": -0.82, "tensor": [[-0.26, 0, 0.05], [0, -1.66, 0], [0.54, 0, -0.56]]}, {"site": "S6", "mean": -1.88, "tensor": [[-2.2, 0, -0.01], [0, -2.32, 0], [-0.01, 0, -1.13]]}], "infrared_active_frequencies_cm-1": [78, 89, 101, 112, 118, 138, 143, 209, 224, 235, 237, 245, 256, 261, 283, 290, 318, 330, 348, 529, 536], "permittivity_that_each_adds": [0.02, 0.02, 0.03, 0.01, 0.01, 0.0, 0.0, 0.97, 0.09, 0.27, 0.07, 1.14, 0.1, 0.07, 0.03, 0.24, 0.0, 0.02, 0.1, 0.02, 0.01], "other_optical_frequencies_cm-1": [], "highest_polar_longitudinal_frequency_cm-1": 537}, "structure": {"cell": {"a": 5.125, "b": 3.616, "c": 9.001, "beta": 97.41}, "sites": [["Hf", "1a", 0, 0, 0], ["Zr", "1b", 0.4303, 0.5, 0.6905], ["S", "1a", 0.1865, 0, 0.516], ["S", "1a", 0.478, 0, 0.9007], ["S", "1a", 0.5898, 0, 0.5132], ["S", "1b", 0.2441, 0.5, 0.1722], ["S", "1b", 0.839, 0.5, 0.175], ["S", "1b", 0.9532, 0.5, 0.7931]], "relaxed_in": "r²SCAN+rVV10", "starting_structure": "a calculated one from the Materials Project"}, "ground_state": {"method": "r²SCAN+rVV10", "program": "dft", "energy_above_hull_meV_per_atom": 0, "magnetic_order": "none"}, "notes_on_the_results": {"notes": ["Light that passes straight through the layers has indices of 2.698 and 2.841, which differ by 0.142. The least direct gap is only 1.49 eV in r²SCAN+rVV10, whose gaps are usually too narrow, so the electronic permittivity and the figures that grow with it may be too large. In our tests r²SCAN's ε∞ was 7% above measurement in GaAs, but 29% in Cu₂O, whose band edge has d states.", "For a field straight across the layers the static permittivity is 5.89. Of the 3.19 that the ions add to the mean permittivity, 1.14 comes from the vibration at 245 cm⁻¹ (kinetic energy 57% S and 43% Zr), 0.97 from that at 209 cm⁻¹ (73% S and 27% Hf) and 0.27 from that at 235 cm⁻¹ (100% S). The polar vibrations' mean frequency, weighted by what each adds and taken over inverse squares, is 236 cm⁻¹. That leaves out those under 209 cm⁻¹, which together add only 0.09.", "The lowest optical vibration's kinetic energy is 58% S, 25% Hf and 17% Zr, and the highest one's 99% S."]}, "run_times": {"this_property": ["r²SCAN+rVV10 finite-difference Γ-point phonons with their ground state (8 atoms, 150 k-points): 2.1 min on 16 vCPUs (Intel Xeon).", "r²SCAN DFPT permittivity and Born charges with their ground state (8 atoms, 150 k-points, further k-points of its own for the field's response): 42 s on 16 vCPUs (AMD EPYC).", "Together these used 44 vCPU-minutes."]}}